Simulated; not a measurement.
{"formula": "Nb3TeI7", "space_group": "P3m1", "property": "infrared spectrum", "method": {"name": "r²SCAN+rVV10, from the harmonic vibrations at Γ and the Born charges, with the response to a field in r²SCAN", "program": "dft", "known_error": "In our tests of r²SCAN on 200 measured infrared and Raman lines of 41 crystals, half of the frequencies were within 1.6% and nine in ten within 7%, soft ones worst, but no intensity was compared with a measurement."}, "notes": ["By symmetry, the optical modes are 7A1 + 10E, seen in both Raman and infrared spectra; and 3A2, seen in neither.", "Only a few kinds of bond are examined in naming a mode's motion, so it may also stretch others.", "The lines are at their harmonic, transverse frequencies. Stability away from Γ wasn't calculated. Intensities are areas, averaged over directions and for a mole of the formula as it's written. A relative one has the largest as 100, and is null where symmetry forbids the line. Brackets give the direction of the field that is absorbed. Only the main shares of the kinetic energy are given.", "The values leave out spin–orbit coupling."], "caution": "The crystal's structure or ground state is in some doubt; see the notes after the results.", "structure": {"cell": {"a": 7.67, "c": 6.949}, "sites": [["Nb", "3d", 0.132, 0.868, 0], ["Te", "1a", 0, 0, 0.2971], ["I", "1b", "1/3", "2/3", 0.7865], ["I", "3d", 0.5012, 0.4988, 0.2229], ["I", "3d", 0.8309, 0.1691, 0.7363]], "relaxed_in": "r²SCAN+rVV10", "starting_structure": "a calculated one from the Materials Project"}, "values": {"infrared_active_lines": 17, "strongest_line_cm-1": 178, "its_intensity_km_per_mol": 376, "total_intensity_km_per_mol": 616, "highest_polar_longitudinal_frequency_cm-1": 274, "lines": [{"frequency_cm-1": 56, "symmetry": "E (⊥ c)", "relative_intensity": 4, "raman_active": true, "kinetic_energy": "I 98%"}, {"frequency_cm-1": 73, "symmetry": "A2", "relative_intensity": null, "raman_active": false, "kinetic_energy": "I 81%, Nb 19%"}, {"frequency_cm-1": 75, "symmetry": "E (⊥ c)", "relative_intensity": 1, "raman_active": true, "kinetic_energy": "I 83%"}, {"frequency_cm-1": 89, "symmetry": "E (⊥ c)", "relative_intensity": 0, "raman_active": true, "kinetic_energy": "I 69%, Te 20%"}, {"frequency_cm-1": 91, "symmetry": "A1 (∥ c)", "relative_intensity": 0, "raman_active": true, "kinetic_energy": "I 100%"}, {"frequency_cm-1": 97, "symmetry": "A2", "relative_intensity": null, "raman_active": false, "kinetic_energy": "I 100%"}, {"frequency_cm-1": 100, "symmetry": "A1 (∥ c)", "relative_intensity": 1, "raman_active": true, "kinetic_energy": "I 88%"}, {"frequency_cm-1": 101, "symmetry": "E (⊥ c)", "relative_intensity": 4, "raman_active": true, "kinetic_energy": "I 77%"}, {"frequency_cm-1": 110, "symmetry": "A1 (∥ c)", "relative_intensity": 0, "raman_active": true, "kinetic_energy": "I 88%"}, {"frequency_cm-1": 111, "symmetry": "E (⊥ c)", "relative_intensity": 0, "raman_active": true, "kinetic_energy": "I 82%"}, {"frequency_cm-1": 114, "symmetry": "E (⊥ c)", "relative_intensity": 3, "raman_active": true, "kinetic_energy": "I 89%"}, {"frequency_cm-1": 132, "symmetry": "A1 (∥ c)", "relative_intensity": 0, "raman_active": true, "kinetic_energy": "I 85%"}, {"frequency_cm-1": 137, "symmetry": "E (⊥ c)", "relative_intensity": 28, "raman_active": true, "kinetic_energy": "I 83%"}, {"frequency_cm-1": 154, "symmetry": "A1 (∥ c)", "relative_intensity": 0, "raman_active": true, "kinetic_energy": "I 47%, Te 36%, Nb 17%"}, {"frequency_cm-1": 178, "symmetry": "E (⊥ c)", "relative_intensity": 100, "raman_active": true, "kinetic_energy": "Nb 71%, I 20%", "motion": "stretches Nb–I"}, {"frequency_cm-1": 196, "symmetry": "A2", "relative_intensity": null, "raman_active": false, "kinetic_energy": "Nb 80%, I 20%", "motion": "stretches Nb–I"}, {"frequency_cm-1": 213, "symmetry": "E (⊥ c)", "relative_intensity": 5, "raman_active": true, "kinetic_energy": "Nb 79%, I 17%", "motion": "stretches Nb–I"}, {"frequency_cm-1": 228, "symmetry": "A1 (∥ c)", "relative_intensity": 10, "raman_active": true, "kinetic_energy": "Nb 81%, I 18%", "motion": "stretches Nb–I"}, {"frequency_cm-1": 239, "symmetry": "E (⊥ c)", "relative_intensity": 0, "raman_active": true, "kinetic_energy": "Nb 78%", "motion": "stretches Nb–I"}, {"frequency_cm-1": 273, "symmetry": "A1 (∥ c)", "relative_intensity": 4, "raman_active": true, "kinetic_energy": "Nb 65%, Te 29%", "motion": "stretches Nb–Te"}]}, "ground_state": {"method": "r²SCAN+rVV10", "program": "dft", "energy_above_hull_meV_per_atom": 0, "magnetic_order": "none"}, "notes_on_the_results": {"notes": ["The Born charges, as means over directions and each element's atoms, are 1.78 for Nb, 0.17 for Te and −0.79 for I. A line's dipole needn't follow from the mean Born charges, since their principal values run from 0.57 to 3.24 for Nb and from −2.31 to 0.12 for I.", "The remaining notes are on the crystal's structure and ground state.", "At its size, the gap in r²SCAN+rVV10 is typically 20 to 40% too narrow, by our tests, and can be under half the real one."]}, "run_times": {"this_property": ["r²SCAN+rVV10 finite-difference Γ-point phonons with their ground state (11 atoms, 150 k-points): 4.2 min on 16 vCPUs (AMD EPYC).", "r²SCAN DFPT permittivity and Born charges with their ground state (11 atoms, 150 k-points, further k-points of its own for the field's response): 5 s on one H100 GPU.", "Together these used 67 vCPU-minutes and 5 s of an H100."]}}